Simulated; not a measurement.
{"formula": "Y3Zn4Ga4", "space_group": "Immm", "property": "surface energy and work function", "of": {"face": "(1 0 0)", "termination": "Y3Zn4Ga4, with Y3Zn4Ga4 at 2.15 Å beneath it as cut"}, "method": {"name": "r²SCAN on a slab", "program": "dft", "known_error": "In our r²SCAN tests, work functions were 0.2 eV too low on average and up to 0.7 (37 faces of 16 crystals), and five elements' mean surface energies within 21% of measurement; compounds' are untested."}, "notes": ["The surface stress is rough: in our test on one face of a metal, it went from 0.8 to 1.9 N/m with the mesh and the thickness.", "The cut breaks 16.6 Y–Ga (3.02 to 3.08 Å), 16.6 Y–Zn (3.06 to 3.43 Å) and 8.3 Zn–Ga (2.61 Å) bonds per nm², for the two new faces together.", "The slab is bare and stoichiometric. A learned potential (PET-OMat) chose its cut and starting positions, from which r²SCAN relaxed it. A reconstruction may have been missed, and no other thickness was tried."], "structure": {"cell": {"a": 4.293, "b": 6.762, "c": 14.267}, "sites": [["Y", "2a", 0, 0, 0], ["Y", "4j", 0.5, 0, 0.3726], ["Zn", "8l", 0, 0.3127, 0.335], ["Ga", "4h", 0, 0.1858, 0.5], ["Ga", "4i", 0, 0, 0.2189]], "relaxed_in": "r²SCAN", "starting_structure": "a guess, made by putting other elements into another crystal's structure, and relaxing or resizing it with learned potentials", "slab": {"atoms": 55, "thickness_A": 10.7, "surface_cell": {"a": 6.76, "b": 14.27, "gamma": 90.0}}}, "values": {"surface_energy_J_per_m2": 1.48, "work_function_eV": 4.03, "tensile_surface_stress_averaged_over_directions_N_per_m": 1.2, "outer_atoms_move_out_from_slab_middle_A": {"Y": -0.05, "Ga": {"least": -0.17, "greatest": 0.22}, "Zn": 0.03}}, "ground_state": {"method": "r²SCAN", "program": "dft", "energy_above_hull_meV_per_atom": 0, "magnetic_order": "none"}, "run_times": {"this_property": ["The learned potential PET-OMat, first guess at the structure, which DFT may not use (11 atoms): 11 s on 4 vCPUs (AMD EPYC).", "The learned potential PET-OMat, screening and relaxations of candidate slabs, 3 runs (at most 112 atoms): from 56 s (1 face) to 7.3 min (13 faces) on 16 vCPUs, summing to 9.2 min.", "r²SCAN relaxation in a fixed cell, 3 runs (cell with vacuum): from 41 s (22 atoms, 54 k-points, 4 steps) to 2.7 min (44 atoms, 20 k-points, 6 steps) on 16 vCPUs (Intel Xeon), summing to 5.1 min.", "r²SCAN single point, 6 runs: from 28 s (22 atoms, 104 k-points, cell with vacuum) to 2.5 min (44 atoms, 42 k-points, cell with vacuum) on 16 vCPUs (Intel Xeon), summing to 7.5 min.", "Together these used 5.8 vCPU-hours.", "These runs were for 3 cuts of its faces together."]}}